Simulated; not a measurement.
{"formula": "AgMnP2S6", "space_group": "C2", "property": "one free layer's structure and bands, and the energy to peel it off the crystal", "method": {"name": "r²SCAN+rVV10, with HSE06 for the gap that is marked so", "program": "dft", "known_error": "Layers with moments or a Hubbard U are all but untested against measurement, and in our tests of r²SCAN+rVV10 on others its exfoliation energies lay within the wide scatter of measurements for three crystals and 35% under the one measurement for a fourth, the gaps of 11 monolayers were on average a fifth narrower than tunnelling spectra give on a substrate (which itself narrows them), and the ionisation energies of three dichalcogenides were within 0.15 eV of the usual values on a substrate, so that with the narrow gaps their affinities came out 0.4 to 0.6 eV too large, while wide-gap BN's ionisation energy was 1.5 eV too small. Those tests were all without HSE06."}, "notes": ["Those differ slightly, which adds to the error of any difference between the runs, and can by itself fail a check.", "The gap is called direct or indirect in the zone of the layer's magnetic cell.", "Here k is in the reciprocal vectors of the layer's cell.", "The layer's values leave out spin–orbit coupling.", "The free layer keeps the order of spins that it has within the crystal, and no other was tried.", "The shortest contact between the crystal's layers is S–S.", "The layer was relaxed with about 14 Å of vacuum between its images, keeping its symmetry, and wasn't tested for distortions or unstable vibrations. Its cell is converged to about 0.3% by its stress, with any steps made between relaxations in fixed cells.", "The space group and the ground state are the bulk crystal's, as are the sizes of the errors in the later notes, though their warnings about the method hold for the layer too.", "The remaining notes are on the crystal's structure and ground state.", "r²SCAN+rVV10 can choose the wrong magnetic order, or give one to a crystal that really has none."], "caution": "Some of these results are doubtful; see the notes after them.", "structure": {"free_layer": {"layer_group_in_its_standard_setting": "c211", "cell": {"a": 5.968, "b": 10.615, "gamma": 90.0}, "columns": ["element", "x", "y", "height_Å", "moment_within_its_sphere_μB"], "atoms": [["Ag", 0.0, 0.0762, 0.0, -0.07], ["Ag", 0.5, 0.5762, 0.0, 0.07], ["Mn", 0.0, 0.7556, 0.0, 3.87], ["Mn", 0.5, 0.2556, 0.0, -3.87], ["P", 0.4928, 0.9157, -1.101, 0.01], ["P", 0.9928, 0.4158, -1.101, -0.01], ["P", 0.0072, 0.4158, 1.101, -0.01], ["P", 0.5072, 0.9157, 1.101, 0.01], ["S", 0.3149, 0.3972, -1.694, 0.02], ["S", 0.8149, 0.8972, -1.694, -0.02], ["S", 0.3514, 0.0803, -1.64, -0.04], ["S", 0.8514, 0.5803, -1.64, 0.04], ["S", 0.3053, 0.7606, -1.578, -0.03], ["S", 0.8053, 0.2606, -1.578, 0.03], ["S", 0.1947, 0.2606, 1.578, 0.03], ["S", 0.6947, 0.7606, 1.578, -0.03], ["S", 0.1486, 0.5803, 1.64, 0.04], ["S", 0.6486, 0.0803, 1.64, -0.04], ["S", 0.1851, 0.8972, 1.694, -0.02], ["S", 0.6851, 0.3972, 1.694, 0.02]], "relaxed_in": "r²SCAN+rVV10"}, "bulk_crystal": {"cell": {"a": 5.968, "b": 10.615, "c": 6.728, "beta": 104.98}, "sites": [["Ag", "2a", 0, 0, 0], ["Mn", "2a", 0, 0.6768, 0], ["P", "4c", 0.0562, 0.3384, 0.1695], ["S", "4c", 0.2208, 0.5032, 0.2541], ["S", "4c", 0.2351, 0.6829, 0.7574], ["S", "4c", 0.2421, 0.3199, 0.7429]], "relaxed_in": "r²SCAN+rVV10", "starting_structure": "a calculated one, made by putting other elements into a structure from the Materials Project or the Crystallography Open Database and relaxing it with the learned potential PET-OMat"}}, "values": {"exfoliation_energy_meV_per_Å2": 16.6, "exfoliation_energy_meV_per_atom": 53, "layer_band_gap_eV": 0.16, "layer_gap_is_direct": true, "layer_valence_top_at": "a point near k = (0.29, 0.5)", "layer_conduction_bottom_at": "a point near k = (0.29, 0.5)", "layer_band_gap_hse06_eV": 0.47, "layer_ionisation_energy_eV": 6.0, "layer_electron_affinity_eV": 5.85, "layer_magnetic_order": "antiferromagnetic", "layer_thickness_between_outermost_nuclei_Å": 3.39, "layer_strain_when_freed_percent": 0.0, "layer_spacing_in_the_crystal_Å": 6.5, "shortest_contact_between_layers_Å": 3.7}, "ground_state": {"method": "r²SCAN+rVV10", "program": "dft", "energy_above_hull_meV_per_atom": 9, "magnetic_order": "antiferromagnetic"}, "notes_on_the_results": {"notes": ["Where the edges lie is less sure than the gap, since other valleys may come close.", "In HSE06, by the DFT code, at the same positions and without spin–orbit coupling, the layer's gap is 0.47 eV. The crystal's gap in HSE06 is 0.45 eV.", "The cell given is the layer's magnetic one, with 2 times the area of its chemical cell.", "The remaining notes are on the crystal's structure and ground state.", "Calculated moments can open a gap as narrow as this crystal's in one that is really a metal, as r²SCAN's do in TaSe₂, though a real gap may also be wider."]}, "run_times": {"this_property": ["r²SCAN+rVV10 single point, 10 runs (20 atoms, spin-polarised): from 20 s (18 k-points, cell with vacuum) to 2.4 min (600 k-points) on 16 vCPUs (AMD EPYC), summing to 19 min.", "r²SCAN+rVV10 relaxation in a fixed cell, 3 runs (20 atoms, 60 k-points, spin-polarised, cell with vacuum): from 61 s (6 steps) to 83 s (8 steps) on 16 vCPUs (AMD EPYC), summing to 3.5 min.", "r²SCAN+rVV10 single point with band energies, 2 runs (20 atoms, 18 k-points, spin-polarised, cell with vacuum): 61 s (bands at 23 k-points) and 75 s (bands at 53 k-points) on 16 vCPUs (AMD EPYC).", "HSE06 single point with band energies, 3 runs (20 atoms, 6 k-points, spin-polarised, cell with vacuum): from 76 s (bands at 3 k-points) to 3.5 min (bands at 12 k-points) on 32 vCPUs (AMD EPYC), summing to 8.2 min.", "HSE06 single point with band energies, 3 runs (20 atoms, 24 k-points, spin-polarised): from 2.0 min (bands at 3 k-points) to 4.1 min (bands at 15 k-points) on 16 vCPUs (AMD EPYC), summing to 10 min.", "PBEsol+U single point, 4 runs (20 atoms, spin-polarised): from 9 s (9 k-points) to 27 s (4 k-points, cell with vacuum) on 4 vCPUs (AMD EPYC), summing to 70 s.", "PBEsol+U search for the lowest filling of the orbitals, 2 runs (20 atoms, spin-polarised, light settings): 10 s (9 k-points) and 38 s (4 k-points, cell with vacuum) on 4 vCPUs (AMD EPYC).", "HSE06 single point with band energies (20 atoms, 6 k-points, bands at 3 k-points, spin-polarised, cell with vacuum): 9.2 min on 32 vCPUs (AMD EPYC).", "HSE06 single point with band energies (20 atoms, 24 k-points, bands at 3 k-points, spin-polarised): 9.6 min on 16 vCPUs (AMD EPYC).", "Together these used 21 vCPU-hours."]}}